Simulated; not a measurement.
{"formula": "Bi3SbTe6", "space_group": "R-3m", "property": "a dopant's or impurity's charge states, levels and formation energy", "of": {"defect": "Br on Te's site", "site": ["Te", "3a", 0, 0, 0]}, "series": ["Guests on Te's site in Bi3SbTe6 (R-3m)", "Br on Te's site in different crystals"], "results": {"r²SCAN+rVV10": {"method": {"name": "r²SCAN+rVV10 supercell at one k-point, searched from several starting structures in PBEsol, corrected for its size, and set against HSE06's band edges, with the energies of the states that are stable or nearly so from a larger supercell of 120 atoms at four k-points", "program": "VASP 6.6.1 for the supercells and the alignment of the band edges, and our DFT code for the host's permittivities, gap in HSE06 and competing phases, with our own scripts for the search, the relaxations and the size correction", "known_error": "As it's run here, 16 levels of single donors were 0.12 eV from measured ones on average, or 39% of their mean depth. It gave no value for 4 more, which may be the harder ones. For impurities of all sorts it missed our pass mark in Ge, since it lacked over a fifth of the levels and it often mistook the change from one guest to another: 29 levels were 24% of the gap off on average, and mostly too high. The tests of the method as it's run here weren't blind: the calculation, and our rules for which values count, were refined after results on those cases had been seen, though nothing was fitted to them. With earlier builds and no larger supercell, a blind test missed our pass mark on 20 donors, whose depths were 0.15 eV from measured ones on average (75% of the mean depth). Formation energies were checked only for 8 interstitial 3d metals in Si, and were 0.43 eV (16%) from measured ones on average, and mostly too low.", "formation_energies": "They are VASP's, all lowered by 0.01 eV, which is our DFT code's difference from it on single points at a charge of +1, each with its own elements. That is because VASP's PAW files here are lighter."}, "values": {"host_band_gap_in_HSE06_eV": 0.7, "stable_charges": [1, 0], "further_charges_may_be_stable": true, "transition_levels": [{"charges": "+1/0", "rests_on": "a hydrogen-like model with r²SCAN's band mass", "above_valence_band_eV": 0.7, "below_conduction_band_eV": 0.0, "kind": "shallow donor"}], "formation_energy_with_fermi_level_at_valence_band_top_eV": {"+1": -0.1, "0": 0.59}, "formation_energy_with_fermi_level_in_mid_gap_eV": 0.25, "growth_for_these_energies": {"favours_the_defect": "most", "chemical_potentials_from_elements_at_0_K_eV": {"Br": -1.08, "Te": -0.22}, "in_equilibrium_with": ["Br₂ gas at 1000 K and 1 bar", "elemental Sb", "solid Sb₂Te₃ from the Materials Project"]}}, "bader_charges": {"method": "Bader's partition of r²SCAN+rVV10's density in our DFT code, on VASP's structures and spins, in units of e. They are usually much smaller than formal charges.", "by_the_cell's_charge": {"+1": {"guest": -0.64, "atom_that_it_replaces": -0.66, "nearest_neighbours": [{"element": "Bi", "count": 6, "mean_charge": 0.78, "in_the_perfect_crystal": 0.75}]}}}, "second_code": {"method": "Our DFT code repeated the stable states in r²SCAN+rVV10 as single points on VASP's structures and spins, with its own PAW files and its own energies of the elements. It then searched each for a lower electronic state, with the spin free and the atoms held. The structures, the band edges, any change in a larger supercell and any hydrogen-like estimate are taken from the first calculation, so those aren't checked.", "formation_energy_from_the_elements_in_mid_gap": {"VASP_eV": -0.61, "dft_eV": -0.61, "difference_as_percent": -1.5}, "search_by_charge": {"+1": "It found no state more than 0.05 eV lower."}}}, "HSE06": {"method": {"name": "HSE06 supercell at one k-point, with the atoms relaxed from where r²SCAN+rVV10 left them after a search in PBEsol, and corrected for its size, with r²SCAN+rVV10's changes of energy in a larger supercell of 120 atoms at four k-points", "program": "Our DFT code, after the semilocal runs in VASP 6.6.1, with our own scripts for the search, the relaxations and the size correction", "known_error": "As it's run here, 19 levels of single donors were 0.10 eV from measured ones on average, or 32% of their mean depth. It gave no value for 1 more, which may be the harder ones. For impurities of all sorts it missed our pass mark in Ge, since it lacked over a fifth of the levels and it often mistook the change from one guest to another: 30 levels were 24% of the gap off on average, and mostly too high. The tests of the method as it's run here weren't blind: the calculation, and our rules for which values count, were refined after results on those cases had been seen, though nothing was fitted to them. With an earlier build of VASP, no larger supercell and the atoms held, a blind test missed our pass mark on 20 donors, whose depths were 0.13 eV from measured ones on average (59% of the mean depth)."}, "values": {"host_band_gap_eV": 0.72, "stable_charges": [1, 0], "further_charges_may_be_stable": true, "transition_levels": [{"charges": "+1/0", "rests_on": "a hydrogen-like model with r²SCAN's band mass", "above_valence_band_eV": 0.72, "below_conduction_band_eV": 0.0, "kind": "shallow donor"}]}}, "DD-RSH-CAM": {"method": {"name": "DD-RSH-CAM supercell at one k-point, with the atoms relaxed from where r²SCAN+rVV10 left them after a search in PBEsol, and corrected for its size, with r²SCAN+rVV10's changes of energy in a larger supercell of 120 atoms at four k-points", "program": "Our DFT code, after the semilocal runs in VASP 6.6.1, with our own scripts for the search, the relaxations and the size correction", "known_error": "As it's run here, 20 levels of single donors were 0.15 eV from measured ones on average, or 50% of their mean depth, and mostly too deep. For impurities of all sorts it missed our pass mark in Ge, since it lacked over a fifth of the levels and it often mistook the change from one guest to another: 30 levels were 23% of the gap off on average, and mostly too high. The tests of the method as it's run here weren't blind: the calculation, and our rules for which values count, were refined after results on those cases had been seen, though nothing was fitted to them. With an earlier build of VASP, no larger supercell and the atoms held, a blind test missed our pass mark on 17 donors, whose depths were 0.19 eV from measured ones on average (79% of the mean depth)."}, "values": {"host_band_gap_eV": 0.56, "stable_charges": [1, 0], "further_charges_may_be_stable": true, "transition_levels": [{"charges": "+1/0", "rests_on": "a hydrogen-like model with r²SCAN's band mass", "above_valence_band_eV": 0.56, "below_conduction_band_eV": 0.0, "kind": "shallow donor"}]}}}, "agreement": "The functionals r²SCAN+rVV10, HSE06 and DD-RSH-CAM agree that this defect can turn positive (a donor level), and that it is stable at a charge of +1 and 0. A level counts here however deep it is, and needn't dope the crystal. Further charges may be stable in each. The one level that can be compared is (+1/0): r²SCAN+rVV10, HSE06 and DD-RSH-CAM make it shallow by the same hydrogen-like model, and differ by under 1% of the gap. These results aren't independent: the hybrids start from r²SCAN+rVV10's structures and spins, or from each other's, and try no other charge, and r²SCAN+rVV10 takes HSE06's band edges.", "formation_energy_from_the_elements_in_mid_gap": {"about": "The guest comes from its element at 0 K, and any atom that it replaces returns to its own, so no compound limits their chemical potentials. The Fermi level is in the middle of HSE06's gap, and each method has its own lowest charge there. The elements have r²SCAN's structures and magnetic orders in each method, but for weak moments and moves worth under 0.05 eV, and any change that r²SCAN found in a larger supercell is added in each. Unless it's noted otherwise, the r²SCAN and rev-vdW-DF2 values are VASP's, shifted by our DFT code's difference from it on single points in r²SCAN. The HSE06 value comes from the same code and supercells as its levels, with no dispersion forces. The rev-vdW-DF2 value comes from single points in VASP on r²SCAN's structures and spins, at each charge within 0.5 eV of the lowest in r²SCAN. HSE06's and rev-vdW-DF2's formation energies haven't been checked against measurements.", "r²SCAN+rVV10": {"program": "VASP, shifted towards our DFT code", "charge": 1, "energy_eV": -0.61}, "HSE06": {"program": "our DFT code", "charge": 1, "energy_eV": -0.59, "by_charge_with_fermi_level_at_valence_band_top_eV": {"+1": -0.95}}, "rev-vdW-DF2": {"program": "VASP, shifted towards our DFT code", "charge": 1, "energy_eV": -0.55}, "agreement": {"on_the_sign": "they agree", "spread_eV": 0.06, "spread_as_percent_of_the_mean_size": 10}}, "explaining_quantities": {"about": "These are for the first supercell, and the charges that came out stable, except those whose energy is only an estimate. Each functional relaxes from the last one's structure, and stops once it's predicted to gain under 8 meV more (16 in r²SCAN, after its first step), so distances may be a few hundredths of an Å off its own minimum, or still the last one's. One k-point can split bonds that should be equal, by as much as 6% for a soft centre in a narrow gap, and so a splitting of that size doesn't show a real distortion. A guest's move off its site may be false too. Orbitals are Kohn–Sham ones at the supercell's one k-point, which misses the band edges, and count from that functional's own valence-band top with no correction for the cell's charge, so they aren't transition levels. The nearest atoms needn't all be bonded.", "host_band_edges_on_r²SCAN+rVV10's_structure_with_the_mean_potentials_aligned": {"r²SCAN+rVV10": {"valence_band_top_eV": 0.0, "conduction_band_bottom_eV": 0.53}, "HSE06": {"valence_band_top_eV": -0.16, "conduction_band_bottom_eV": 0.54}}, "host_static_permittivity_in_r²SCAN_principal_values": [25.4, 127.7, 127.7], "r²SCAN+rVV10": {"moments_and_shares": "within VASP's atomic spheres", "nearest_atoms_of_the_replaced_atom_Å": {"Bi": [3.25, 3.25, 3.26, 3.26, 3.26, 3.26]}, "by_charge": {"+1": {"no_atom_moved_in_this_functional": true, "nearest_atoms_Å": {"Bi": [3.32, 3.33, 3.33, 3.33, 3.33, 3.33]}, "guest_off_its_site_Å": 0.01, "largest_move_of_a_host_atom_Å": 0.08, "the_cell's_moment_μB": 0, "highest_filled_orbital": {"eV": -0.39, "percent_on_the_guest": 0}, "lowest_empty_orbital": {"eV": 0.93, "percent_on_the_guest": 1}}}}, "HSE06": {"moments_and_shares": "Hirshfeld's and Voronoi's, in our DFT code", "nearest_atoms_of_the_replaced_atom_Å": {"Bi": [3.24, 3.24, 3.26, 3.26, 3.26, 3.26]}, "by_charge": {"+1": {"no_atom_moved_in_this_functional": true, "nearest_atoms_Å": {"Bi": [3.31, 3.32, 3.32, 3.33, 3.33, 3.33]}, "guest_off_its_site_Å": 0.01, "largest_move_of_a_host_atom_Å": 0.08, "the_cell's_moment_μB": 0, "highest_filled_orbital": {"eV": -0.36, "percent_on_the_guest": 0}, "lowest_empty_orbital": {"eV": 1.21, "percent_on_the_guest": 2}}}}, "DD-RSH-CAM": {"moments_and_shares": "Hirshfeld's and Voronoi's, in our DFT code", "nearest_atoms_of_the_replaced_atom_Å": {"Bi": [3.25, 3.25, 3.26, 3.26, 3.26, 3.26]}, "by_charge": {"+1": {"nearest_atoms_Å": {"Bi": [3.33, 3.33, 3.34, 3.34, 3.34, 3.34]}, "guest_off_its_site_Å": 0.0, "largest_move_of_a_host_atom_Å": 0.09, "the_cell's_moment_μB": 0, "highest_filled_orbital": {"eV": -0.41, "percent_on_the_guest": 0}, "lowest_empty_orbital": {"eV": 1.03, "percent_on_the_guest": 2}}}}}, "structure": {"host": {"relaxed_in": "r²SCAN+rVV10", "relaxed_by": "our DFT code", "cell": {"a": 8.738, "c": 31.27}, "sites": [["Bi", "18h", 0.1658, 0.8342, 0.7317], ["Sb", "6c", 0, 0, 0.3973], ["Te", "3a", 0, 0, 0], ["Te", "6c", 0, 0, 0.2124], ["Te", "9e", 0.5, 0, 0], ["Te", "18h", 0.162, 0.838, 0.5479]], "starting_structure": "an ordered model of a disordered alloy, made by putting other elements into a structure from the Materials Project or the Crystallography Open Database and relaxing it with the learned potential PET-OMat"}, "defect_in_r²SCAN+rVV10": {"supercell_vectors_Å": [[-4.369, -2.523, -10.423], [8.738, 5.045, -10.423], [0.0, -15.135, 0.0]], "the_16_nearest_atoms_from_the_guest_by_charge_Å": {"+1": [["Bi", 2.22, 1.29, 2.12], ["Bi", 2.23, -1.28, -2.11], ["Bi", -0.02, -2.58, 2.11], ["Bi", -2.24, 1.28, 2.11], ["Bi", -2.23, -1.28, -2.12], ["Bi", 0.01, 2.58, -2.11], ["Te", 4.34, 0.0, -0.01], ["Te", 2.17, -3.77, 0.0], ["Te", -2.18, -3.76, 0.0], ["Te", 2.17, 3.77, -0.01], ["Te", -2.18, 3.77, 0.0], ["Te", -4.35, 0.0, 0.0], ["Te", 2.24, 1.3, -3.78], ["Te", -2.25, -1.3, 3.78], ["Te", 2.26, -1.29, 3.78], ["Te", 0.01, 2.61, 3.78]]}}}, "notes": {"on all the methods": ["Charges from +3 to −1 were calculated, in a supercell of 60 atoms whose images lie 11.6 Å apart. There, at one mean-value k-point, away from Γ, VASP relaxed 67 defect structures with PBEsol, and then, with r²SCAN+rVV10, the best at each charge that the defect held. A relaxation stops, often at its first step in the second functional, once it is predicted to gain under 4 meV more in the first or 8 meV in the second (16 after its first step), and that gain is counted. One that runs out of steps may have up to 50 meV left. The size correction (after Kumagai and Oba) uses a static permittivity of 25 to 128 by axis. Of the structures in PBEsol, 4 began from random distortions on the reported site, at a charge of +1. Where PBEsol left other forms near the best there, the lowest few were relaxed in r²SCAN+rVV10 too. That stage found no clearly lower state that is counted. Each of three sites of Te had its own search through the charges. The numbers here are for the site Te1, on which the defect costs least in r²SCAN+rVV10, to within 0.05 eV, at a charge of +1. Of the four sites that Te has, only three were calculated.", "At a charge of −1 the extra electrons spread widely from each of the search's usual starting structures that settled in PBEsol, whose conduction band lies too low. So four distorted starting structures were relaxed again at a k-point where that band lies 0.14 eV higher. The lowest structure that kept those electrons localised wasn't the best at that charge back at the usual k-point. A DX centre isn't ruled out.", "The levels on the other sites are only for information, and are from r²SCAN+rVV10's energies in the first supercell, counted from HSE06's valence-band top. On Te3 it costs 0.03 eV more in mid-gap, and has (+1/0) shallow, under 0.01 eV from the conduction-band bottom by a hydrogen-like model. On Te2 it costs 0.17 eV more in mid-gap, and has (+1/0) shallow, under 0.01 eV from the conduction-band bottom by a hydrogen-like model.", "Only the nearest neighbours are listed, so longer bonds may be left out.", "An element's sites are numbered in the order in which the structure lists them.", "Every value leaves out spin–orbit coupling, which in r²SCAN+rVV10 narrows the host's gap by 0.46 eV (84%).", "The host was relaxed with its symmetry kept. On a coarser k-mesh that both codes took, VASP's gap with the supercell's PAW files differs from our DFT code's in HSE06 by −0.063 eV (−9.0%), and in DD-RSH-CAM by −0.051 eV (−9.0%). The conduction-band bottom is set by our DFT code's gap, so depths below it from VASP's cells would change by as much against VASP's own.", "DD-RSH-CAM's share of exact exchange comes from the electronic permittivity in r²SCAN, and wasn't made self-consistent. Fitted to the screening in the random-phase approximation on r²SCAN's bands, its inverse range is 1.16 Å⁻¹.", "Spin–orbit coupling closes the host's gap in r²SCAN, or nearly does, and may invert its bands, so that gap's change may understate how far the edges move.", "The search can still miss a lower structure. In 91 settled defects of a random sample, twelve further random starting structures at each charge that they held lowered the least energy at some Fermi level by over 0.1 eV in 11, in r²SCAN's first supercell. The median of those falls was 0.4 eV (17% of the gap), and the largest 1.9 eV. Counting unstable charges too, 27 of 424 states fell by over 0.1 eV. This record's values include no such further random structures.", "To scale any error here, 0.1 eV is 14% of this crystal's gap in HSE06. The tests and other runs of ours that the methods' notes cite mostly used earlier builds of the programs."], "on r²SCAN+rVV10": ["Aligned by the mean electrostatic potential, HSE06's valence-band top lies 0.16 eV below r²SCAN+rVV10's, and its conduction-band bottom level with r²SCAN+rVV10's, whose gap is 0.53 eV with the supercell's settings. Unless it is said below, a deep level stays put while those edges move, so its depth changes by that edge's shift.", "With r²SCAN+rVV10, VASP also relaxed the states that are stable or nearly so in a larger supercell, of 120 atoms whose images lie 16.9 Å apart, and corrected them likewise. That changed their energies by −0.06 eV at +1. In that cell they and the perfect crystal were last relaxed with four k-points in place of one, which by itself changed their energies by up to 0.05 eV. The results include those changes, while the structures are the first cell's. Any other charge takes the change of the nearest one that was repeated. Counting from the valence-band top, the first cell alone gave (+1/0) shallow, under 0.01 eV from the conduction-band bottom by a hydrogen-like model.", "The level (+1/0) is shallow: no deeper state of its electron was found by a search that began in PBEsol, and a hydrogen-like model with a calculated band mass of 0.19 free-electron masses binds it by under 0.01 eV.", "At a charge of +1, it has 6 Bi at 3.33 Å, where Te had 6 Bi at 3.25 Å.", "These energies put the crystal 1 meV per atom above its competing phases of other formulas, which is within the functional's error, so it is taken as level with them, which narrows the chemical potentials' range or fixes them.", "With the Fermi level at the valence-band top, the formation energy is 2.00 eV at a charge of −1. By these runs that charge is never stable, and in a larger cell the defect may not keep it.", "Br₂ is taken as no richer than at 1000 K and 1 bar, and all else is at 0 K. With the Fermi level less than 0.10 eV above the valence-band top its energy is below zero, so it would form until it had pushed the Fermi level back.", "The chemical potentials rest on energies at 0 K in r²SCAN+rVV10, by our DFT code, of the elements, the host and any competing phases, each relaxed within its symmetry and searched for lower magnetic states in small cells. Those phases were picked from lists of known and predicted crystals by earlier calculations and learned potentials' estimates, so one may have been missed. Unmeasured cells that seem to be only the host with a little of the guest weren't counted."], "on HSE06": ["Our DFT code then relaxed the perfect cell and three of the defect's structures in HSE06, on the same lattice but without dispersion forces. The perfect cell's atoms moved by up to 0.04 Å, which gained 0.05 eV, and the defect's structures were given the same moves beforehand. The valence-band top and the gap of 0.72 eV are HSE06's by our DFT code for the crystal's own cell, whose atoms were relaxed likewise, but on a k-mesh and with its symmetry kept. That widened the gap by 0.02 eV.", "At each structure's end our DFT code searched for a lower electronic state, with the net spin free. The atoms were held in that search, so it can miss a state that is lower only once they have moved. For the states that count it found none more than 0.03 eV lower.", "With r²SCAN+rVV10, VASP also relaxed the states that are stable or nearly so in a larger supercell, of 120 atoms whose images lie 16.9 Å apart, and corrected them likewise. That changed their energies by −0.06 eV at +1. In that cell they and the perfect crystal were last relaxed with four k-points in place of one, which by itself changed their energies by up to 0.05 eV. HSE06 wasn't run in that cell, and its energies at those charges are given the same changes. Any other charge takes the change of the nearest one that was repeated.", "As the Fermi level rises through the gap, the defect's charge goes from +1 to 0. (+1/0) is shallow: no deeper state of its electron was found, and a hydrogen-like model with a calculated band mass of 0.19 free-electron masses binds it by under 0.01 eV. No negative state was found to be stable in the gap (though the crossing (+1/−1) lies only 0.26 eV inside the conduction band).", "Counting from the valence-band top, the study from r²SCAN+rVV10's energies, in HSE06's gap of 0.70 eV on r²SCAN's structure, has (+1/0) shallow, under 0.01 eV from the conduction-band bottom by a hydrogen-like model.", "At a charge of +1, it has 6 Bi at 3.32 Å, where Te had 6 Bi at 3.24 Å.", "At a charge of −1 it can rearrange, but the best such structure that was found misses being stable by 0.53 eV where it comes nearest: it has 6 Bi at 3.03 to 3.60 Å, where Te had 6 Bi at 3.24 Å, and lies 0.7 Å off the site.", "In HSE06 some of the charge is in a band at a charge of 0, so that state is left out.", "The defect's own relaxation in HSE06 gained 0.00 eV at +1 and 0.29 eV at −1.", "These further numbers aren't settled. A state at a charge of 0 isn't counted, since some of the charge is in a band. If it is counted, then by HSE06's own states, at +1, 0 and −1, (+1/0) lies 0.39 eV inside the conduction band. The energy of so spread an electron depends on the cell. At its one k-point, the perfect crystal's lowest empty level lies 0.51 eV above the conduction-band bottom, and the electron gains up to 0.06 eV by exchange with itself.", "A shallow level's depth isn't the hybrid's own, since the model takes the mass and permittivity that the study in r²SCAN used."], "on DD-RSH-CAM": ["Our DFT code then relaxed the perfect cell and three of the defect's structures in DD-RSH-CAM, on the same lattice but without dispersion forces. The perfect cell's atoms moved by up to 0.02 Å, which gained 0.01 eV, and the defect's structures were given the same moves beforehand. The valence-band top and the gap of 0.56 eV are DD-RSH-CAM's by our DFT code for the crystal's own cell, whose atoms were relaxed likewise, but on a k-mesh and with its symmetry kept. That hardly changed the gap. DD-RSH-CAM's share of exact exchange falls from 100% at short range to 4% at long range, which is the inverse of the crystal's electronic permittivity, and is half way between at 0.4 Å.", "At each structure's end our DFT code searched for a lower electronic state, with the net spin free. The atoms were held in that search, so it can miss a state that is lower only once they have moved. For the states that count it found none more than 0.03 eV lower.", "With r²SCAN+rVV10, VASP also relaxed the states that are stable or nearly so in a larger supercell, of 120 atoms whose images lie 16.9 Å apart, and corrected them likewise. That changed their energies by −0.06 eV at +1. In that cell they and the perfect crystal were last relaxed with four k-points in place of one, which by itself changed their energies by up to 0.05 eV. DD-RSH-CAM wasn't run in that cell, and its energies at those charges are given the same changes. Any other charge takes the change of the nearest one that was repeated.", "As the Fermi level rises through the gap, the defect's charge goes from +1 to 0. (+1/0) is shallow: no deeper state of its electron was found, and a hydrogen-like model with a calculated band mass of 0.19 free-electron masses binds it by under 0.01 eV. No negative state was found to be stable in the gap (though the crossing (+1/−1) lies only 0.27 eV inside the conduction band).", "Counting from the valence-band top, the study from r²SCAN+rVV10's energies, in HSE06's gap of 0.7 eV, has (+1/0) shallow, under 0.01 eV from the conduction-band bottom by a hydrogen-like model.", "At a charge of +1, it has 6 Bi at 3.34 Å, where Te had 6 Bi at 3.25 Å.", "At a charge of −1 it can rearrange, but the best such structure that was found misses being stable by 0.55 eV where it comes nearest: it has 6 Bi at 3.04 to 3.60 Å, where Te had 6 Bi at 3.25 Å, and lies 0.7 Å off the site.", "In DD-RSH-CAM some of the charge is in a band at a charge of 0, so that state is left out.", "The defect's own relaxation in DD-RSH-CAM gained 0.00 eV at +1 and 0.17 eV at −1.", "These further numbers aren't settled. A state at a charge of 0 isn't counted, since some of the charge is in a band. If it is counted, then by DD-RSH-CAM's own states, at +1, 0 and −1, (+1/0) lies 0.38 eV inside the conduction band. The energy of so spread an electron depends on the cell. At its one k-point, the perfect crystal's lowest empty level lies 0.51 eV above the conduction-band bottom, and the electron gains up to 0.06 eV by exchange with itself.", "A shallow level's depth isn't the hybrid's own, since the model takes the mass and permittivity that the study in r²SCAN used."]}, "run_times": ["HSE06 single point, with a search for lower states, in our DFT code (60 atoms): 19 s on one H200.", "HSE06 relaxation, with a search for lower states, in our DFT code (60 atoms): 14 s on one H100.", "HSE06 band edges of the host in our DFT code (20 atoms): 23 s on 16 vCPUs (AMD EPYC).", "HSE06 relaxation of the host's own cell in our DFT code (20 atoms): 63 s on 8 vCPUs (AMD EPYC).", "HSE06 band edges of the host in our DFT code (20 atoms): 155 s on 8 vCPUs (Intel Xeon).", "HSE06 relaxation, with a search for lower states, in our DFT code, 3 runs (60 atoms): 1,119 to 2,350 s each on 8 vCPUs (Intel Xeon).", "DD-RSH-CAM single point, with a search for lower states, in our DFT code (60 atoms): 322 s on 8 vCPUs (AMD EPYC).", "DD-RSH-CAM relaxation, with a search for lower states, in our DFT code, 4 runs (60 atoms): 309 to 991 s each on 8 vCPUs (AMD EPYC, Intel Xeon).", "DD-RSH-CAM band edges of the host in our DFT code (20 atoms): 44 s on 16 vCPUs (AMD EPYC).", "DD-RSH-CAM relaxation of the host's own cell in our DFT code (20 atoms): 223 s on 8 vCPUs (Intel Xeon).", "DD-RSH-CAM band edges of the host in our DFT code (20 atoms): 134 s on 8 vCPUs (Intel Xeon).", "HSE06 single point of a reference in our DFT code, 2 runs (3 to 4 atoms): 9 to 22 s each on 8 vCPUs (AMD EPYC).", "r²SCAN+rVV10 single point, with a search for lower states, in our DFT code, 2 runs (60 atoms): 80 to 145 s each on 8 vCPUs (AMD EPYC, Intel Xeon).", "r²SCAN+rVV10 single point of a reference in our DFT code, 2 runs (3 to 4 atoms): 5 to 7 s each on 8 vCPUs (AMD EPYC, Intel Xeon)."]}